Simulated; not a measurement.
{"formula": "CsCu2I3", "space_group": "Cmcm", "property": "relaxed structure and ground state", "method": {"name": "MS2", "program": "VASP 6.6.1", "in_general": "The crystal is relaxed with density functional theory in VASP, a plane-wave PAW code, using MS2, a meta-GGA functional, with spin. DFT starts from a learned potential's guess (PET-MAD or PET-OMat) where that lies near the starting structure, and from the starting structure too where the guess goes far. A few collinear magnetic orders are tried wherever a moment survives, and the relaxation keeps the starting symmetry unless such an order lowers it. All this is at 0 K, for perfectly ordered crystals, without zero-point energy, spin–orbit coupling, a Hubbard U or long-range dispersion forces. VASP gives the energies, forces and stresses, and our own optimiser moves the atoms and the cell, with the stress corrected for the finite cutoff. In our tests, runs on one structure settled in states up to 0.17 eV per atom apart, and volumes were up to 8% too small.", "caveats": ["Spin–orbit coupling, which is left out, may narrow this gap. In our tests on 207 iodides, pooled over methods from PBE and r²SCAN to hybrids and G₀W₀, it took 0.2 eV off the gap in the median, and up to 0.5."]}, "values": {"volume_Å3_per_atom": 35.1, "density_g_per_cm3": 5.05, "formation_energy_eV_per_atom": -0.604, "band_gap_eV": 2.24, "least_direct_gap_eV": 2.24, "magnetic_order": "none"}, "structure": {"cell": {"a": 10.304, "b": 13.492, "c": 6.059}, "sites": [["Cs", "4c", 0, 0.1662, 0.25], ["Cu", "8e", 0.3752, 0, 0], ["I", "4c", 0, 0.6265, 0.25], ["I", "8g", 0.227, 0.8881, 0.25]], "relaxed_in": "MS2", "starting_structure": "a measured one from the Crystallography Open Database", "before_relaxation": {"space_group": "Cmcm", "cell": {"a": 10.548, "b": 13.172, "c": 6.097}, "sites": [["Cs", "4c", 0, 0.1722, 0.25], ["Cu", "8e", 0.351, 0, 0], ["I", "4c", 0, 0.6204, 0.25], ["I", "8g", 0.217, 0.881, 0.25]]}}, "measured": ["Measured at an unlisted temperature: a = 10.548 Å, b = 13.172 Å and c = 6.097 Å (Jiang et al., RSC Advances, 2023; COD 7246302). The relaxed volume is 0.6% smaller. In the measured cell, the relaxed fractional coordinates put every atom within 0.26 Å of its measured place. One Cu atom's 3 nearest Cu in the measured crystal lie at a mean of 3.08 Å, and in the relaxed one the same atoms lie at a mean of 2.88 Å. Either the calculation or the measurement may be at fault, since published coordinates are often much less sure than the cell."], "notes_on_the_results": {"notes": ["Relaxed CsCu₂I₃: space group Cmcm, 12 atoms in the primitive cell, 35.10 Å³ per atom, 5.05 g/cm³", "Neighbours: Cs has 10 I at 3.90 to 4.42 Å [2 more I at 5.18 Å]. Cu has 3 Cu (1 at 2.57 and 2 at 3.03 Å) and 4 I (2 at 2.62 and 2 at 2.63 Å) [CuI₄ tetrahedron, angles 104 to 121°]. I1 has 4 Cu at 2.62 Å and 2 Cs at 4.12 Å. I2 has 2 Cu at 2.63 Å (70° apart) and 4 Cs (2 at 3.90, 1 at 4.11 and 1 at 4.42 Å).", "DFT ends in this structure both from the starting structure and from a learned potential's guess.", "Formation energy: −0.604 eV per atom, from bcc Cs (space group Im-3m), fcc Cu (space group Fm-3m) and solid I₂ (space group Cmce).", "Magnetism: no moments survive from a start with parallel spins.", "Band gap (MS2): 2.24 eV, direct, at Γ. Spin–orbit coupling, which is left out, may narrow this gap. In our tests on 207 iodides, pooled over methods from PBE and r²SCAN to hybrids and G₀W₀, it took 0.2 eV off the gap in the median, and up to 0.5."]}, "run_times": {"this_calculation": ["VASP, MS2 single point, 2 runs (12 atoms, 16 k-points, spin-polarised, light settings): 9.8 to 9.9 min each on 4 vCPUs (AMD EPYC).", "The learned potential PET-OMat, finite-difference Hessian to precondition DFT's relaxation, 4 runs (12 atoms): 8 to 10 s each on 4 vCPUs, summing to 35 s.", "VASP, MS2 relaxation, 4 runs (12 atoms): from 12 min (54 k-points, 3 steps) to 14 min (8 k-points, 7 steps) on 16 vCPUs, summing to 52 min.", "VASP, MS2 single point with band energies (12 atoms, 24 k-points, bands at 52 k-points): 7.0 min on 16 vCPUs (AMD EPYC).", "Together these used 17 vCPU-hours."]}}